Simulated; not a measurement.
{"formula": "C4H4Li2O6", "space_group": "Cc", "property": "spin–orbit splittings at the band edges", "method": {"name": "r²SCAN with spin–orbit coupling", "program": "dft", "known_error": "In our tests on 11 semiconductors with no atom heavier than tellurium, r²SCAN's split-off energies were typically 5% under the measured ones (in Carrier and Wei, arXiv:cond-mat/0403409), while its gaps are usually too narrow, and its spin splittings have had only one test against measurement (Sakano et al., arXiv:1205.3005)."}, "notes": ["The bands, and so the gap, were made self-consistent with spin–orbit coupling, with no atom moved.", "Coordinates of k are in the reciprocal axes of the conventional cell.", "The remaining notes are on the crystal's structure and ground state.", "The gap in r²SCAN+rVV10 is typically 20 to 30% too narrow, by our tests."], "structure": {"cell": {"a": 9.644, "b": 5.346, "c": 11.136, "beta": 93.75}, "sites": [["Li", "4a", 0, 0.0352, 0], ["Li", "4a", 0.2178, 0.4008, 0.1416], ["H", "4a", 0.1855, 0.084, 0.7068], ["H", "4a", 0.2454, 0.278, 0.4254], ["H", "4a", 0.3162, 0.1074, 0.9201], ["H", "4a", 0.4119, 0.1742, 0.724], ["C", "4a", 0.0331, 0.4762, 0.4408], ["C", "4a", 0.379, 0.0145, 0.2484], ["C", "4a", 0.3874, 0.0341, 0.3875], ["C", "4a", 0.4773, 0.2034, 0.1978], ["O", "4a", 0.0771, 0.2564, 0.4284], ["O", "4a", 0.1003, 0.3506, 0.9946], ["O", "4a", 0.1056, 0.341, 0.7152], ["O", "4a", 0.2436, 0.0694, 0.2016], ["O", "4a", 0.3484, 0.2757, 0.4234], ["O", "4a", 0.4257, 0.392, 0.1439]], "relaxed_in": "r²SCAN+rVV10", "starting_structure": "a measured one from the Crystallography Open Database"}, "values": {"r²SCAN_gap_without_the_coupling_eV": 4.94, "r²SCAN_gap_with_the_coupling_eV": 4.94, "valence_top_at": "near k = (1, 0.2, 0)", "conduction_bottom_at": "zone-boundary point k = (0.5, 0.5, 0)", "valence_spin_splitting_meV": 2, "conduction_spin_splitting_meV": 0, "conduction_spin_splitting_coefficient_α_eV_Å": "under 0.05"}, "ground_state": {"method": "r²SCAN+rVV10", "program": "dft", "energy_above_hull_meV_per_atom": 128, "magnetic_order": "none"}, "notes_on_the_results": {"notes": ["Without the coupling, neither edge is a threefold level that lies clear of the other bands, so no split-off energy is given.", "Spins at the valence edge: the band's two branches lie 2.2 meV apart. The edge is a valley away from the k-points at which time reversal makes them meet, so it has no linear coefficient.", "Spins at the conduction edge: the band's two branches lie within 1 meV of each other. Near the zone-boundary point k = (0.5, 0.5, 0) they have no splitting that is linear in k, or one with a coefficient under 0.05 eV Å."]}, "run_times": {"this_property": ["r²SCAN single point (32 atoms, 30 k-points): 14 s on 4 vCPUs (AMD EPYC).", "r²SCAN single point (32 atoms, 144 k-points): 15 s on 16 vCPUs (AMD EPYC).", "r²SCAN single point with band energies, 3 runs (32 atoms, 30 k-points): from 9 s (bands at 15 k-points) to 14 s (bands at 57 k-points) on 16 vCPUs (AMD EPYC), summing to 37 s.", "r²SCAN+SOC single point with band energies (32 atoms, 30 k-points, with a search for the band edges over many further k-points): 60 s on 16 vCPUs (AMD EPYC).", "Together these used 31 vCPU-minutes."]}}